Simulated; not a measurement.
{"formula": "Rb3Cu2NiCl9", "space_group": "P-3m1", "property": "orbital make-up of the electronic states", "method": {"name": "r²SCAN+U (U = 3 eV on Cu and 2.4 eV on Ni), with Löwdin's projections of the states", "program": "our DFT code", "known_error": "In our tests on eleven compounds of Cr to Ni, VASP's U, which acts on other orbitals than our DFT code's, gave the d states 1 to 9 points more of the valence edge, in one made the lowest empty state another band's, and moved the d states' centre up by up to 0.4 eV and the anion's p down by up to 0.6 in the five where those were compared, while another choice of orbitals often changes a share by 10 to 60% of itself."}, "notes": ["Our DFT code projects the states on free atoms' orbitals, made orthogonal by Löwdin's method, and our own script averages over energy, so counts and shares are approximate.", "A shell's centre is the mean energy of the middle 80% of its filled states, over all its element's atoms, and its marks are the means around their 10% and 90% points. Its count includes its share of the bonds, so a formally empty shell has one too.", "Energies are from the Fermi level, and states are counted down to −12 eV, or −17 for Rb 4p and Cl 3p. A shell may have gaps between its marks, so its centre is a mean and needn't be a level. Weight in a distant band can pull a mark far out, and the centre too.", "The U lowers the filled states of the shell that it acts on and raises the empty ones, so these figures depend on its size.", "Densities of states are of both spins, and are converged to about 5%, except beside narrow peaks and in dips. Those at the Fermi level are averaged over about 0.1 eV, so beside a steep edge they take in its tail.", "The empty d shell of Rb isn't projected on, though those of Ca, Sr and Ba are. So the other atoms' figures take in part of that weight, and can read up to about a fifth higher than they would beside one of those three.", "The rest of the states lies in shells that aren't named, such as most elements' outer s, or in no orbital, as between the atoms. Most metals' empty p shells aren't projected on, so their neighbours' counts and shares take in part of that weight.", "These states are calculated without spin–orbit coupling, which would split Rb 4p.", "The remaining notes are on the crystal's structure and ground state.", "r²SCAN+U can choose the wrong magnetic order, or give one to a crystal that really has none."], "caution": "The crystal's structure or ground state is in some doubt; see the notes after the results.", "values": {"filled_shells": {"Rb 4p": {"electrons_per_atom": 6.0, "centre_eV": -8.83, "lower_mark_eV": -8.9, "upper_mark_eV": -8.8}, "Cu 3d": {"electrons_per_atom": 9.5, "centre_eV": -2.96, "lower_mark_eV": -4.2, "upper_mark_eV": -1.2}, "Ni 3d": {"electrons_per_atom": 8.3, "centre_eV": -3.61, "lower_mark_eV": -5.4, "upper_mark_eV": -1.6}, "Cl 3p": {"electrons_per_atom": 5.6, "centre_eV": -1.97, "lower_mark_eV": -4.2, "upper_mark_eV": -0.7}}, "states_at_the_fermi_level_per_eV_per_atom": 0.16, "mean_states_per_eV_per_atom_in_ranges_from_the_fermi_level": {"−1.5 to 0 eV": 1.12, "−0.3 to 0 eV": 0.24, "0 to 0.3 eV": 0.12, "0 to 1.5 eV": 0.089}, "shares_at_the_fermi_level_percent": {"Cl 3p": 56, "Cu 3d": 37, "Ni 3d": 3, "the rest": 4}, "states_at_the_fermi_level_per_eV_per_atom_of_its_element": {"Cu 3d": 0.45, "Ni 3d": 0.079, "Cl 3p": 0.15}}, "structure": {"cell": {"a": 6.885, "c": 8.418}, "sites": [["Rb", "1a", 0, 0, 0], ["Rb", "2d", "1/3", "2/3", 0.3336], ["Cu", "2d", "1/3", "2/3", 0.8356], ["Ni", "1b", 0, 0, 0.5], ["Cl", "3e", 0.5, 0, 0], ["Cl", "6i", 0.1652, 0.8348, 0.6652]], "relaxed_in": "r²SCAN+U (U = 3 eV on Cu and 2.4 eV on Ni)", "starting_structure": "a calculated one from the Alexandria database"}, "ground_state": {"method": "r²SCAN+U", "program": "our DFT code", "energy_above_hull_meV_per_atom": 61, "magnetic_order": "ferrimagnetic"}, "notes_on_the_results": {"notes": ["Within 1.5 eV of the Fermi level the density of states, per eV and atom and averaged over about 0.1 eV, is highest (2.21) at −1.20 eV. It stays above half of that from −1.98 to −0.73 eV, which reaches beyond those 1.5 eV. Within 1.5 eV of the Fermi level it is lowest (0.000) at the upper end of that range.", "The remaining notes are on the crystal's structure and ground state.", "The electrons with a U may settle in several states, and this is the lowest that a search found in this cell.", "The ground state's Fermi level lies about 1.0 eV below a gap of about 1.2 eV, with 2 holes between them for every 15 atoms.", "The crystal comes out as a metal with its U, which suits insulators: a U favours moments, and an order of charges or orbitals that would open a gap can be missed."]}, "run_times": {"this_property": ["Our DFT code, r²SCAN+U single point with density of states (15 atoms, 180 k-points, 968-point k-mesh for the density of states, spin-polarised): 80 s on 16 vCPUs (Intel Xeon)."]}}